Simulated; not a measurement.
{"formula": "SrPt2In3", "space_group": "Cmcm", "property": "relaxed structure and formation energy", "method": {"name": "r²SCAN", "program": "our DFT code", "known_error": "On alloys and other crystals with few anions or none in our tests, it missed measured formation enthalpies by 0.05 eV per atom and volumes by 1.5% on average. Its competing phases and elements may have used any of our builds. Put on one zero, their energies agreed within 0.13 meV per atom in nine of ten, but about one magnetic run in fifty ended in another state."}, "notes": ["The values with spin–orbit coupling rest on a further run, with no atom moved. All the others leave it out. In our tests on six compounds, our DFT code and VASP differed by 0.01 eV per atom on average in the coupling's effect on the formation energy.", "The hull is built from a list of measured and predicted phases of these elements, in the same method. Most of those were relaxed by a learned potential and then loosely by DFT, which in a few left the potential's cell as it was.", "In our tests the cohesive energies of 22 transition metals missed by 0.4 eV per atom on average, and a compound carries its elements' errors in proportion.", "The states at the Fermi level are averaged over about 0.1 eV.", "A label such as In1 counts that element's sites, in the structure's order.", "The formation energy is relative to fcc Sr (ferromagnetic in r²SCAN, unlike the real metal; the moments lower that metal by about 8 meV per Sr atom), fcc Pt and tetragonal In.", "Our list of phases has no other structure of this formula, so none was compared."], "values": {"formation_energy_eV_per_atom": -0.667, "energy_above_hull_meV_per_atom": 105, "cohesive_energy_eV_per_atom": 4.06, "band_gap_eV": 0.0, "states_at_fermi_level_per_eV_per_atom": 0.36, "unenhanced_sommerfeld_coefficient_mJ_per_K2_per_mol_of_atoms": 0.85, "density_g_per_cm3": 10.07, "volume_Å3_per_atom": 22.59, "magnetic_order": "none", "formation_energy_with_spin_orbit_eV_per_atom": -0.645, "band_gap_with_spin_orbit_eV": 0.0, "states_at_fermi_level_with_spin_orbit_per_eV_per_atom": 0.35, "dimensions_of_bonding": 3, "is_polar": false, "nearest_neighbours_Å": {"Pt–In": 2.72, "Sr–Pt": 3.38}, "neighbours": {"Sr": "4 Pt at 3.38 Å, 9 In at 3.40 to 3.69 Å and 2 Sr at 3.74 Å", "Pt": "6 In (2 at 2.72, 2 at 2.78 and 2 at 2.91 Å), 2 Pt at 2.90 Å and 2 Sr at 3.38 Å", "In1": "4 Pt at 2.78 Å, 4 In (2 at 2.91 and 2 at 2.96 Å) and 1 Sr at 3.40 Å", "In2": "4 Pt (2 at 2.72 and 2 at 2.91 Å), 4 In (1 at 2.96, 2 at 3.35 and 1 at 3.57 Å) and 4 Sr (2 at 3.52, 1 at 3.63 and 1 at 3.69 Å)"}, "lowest_mixture_of_other_formulas": [{"formula": "Sr4Pt9In13", "space_group": "P-6m2", "share_of_atoms": 0.867, "formation_energy_eV_per_atom": -0.768, "structure_is_by_analogy": true}, {"formula": "SrPtIn2", "space_group": "Cmcm", "share_of_atoms": 0.133, "formation_energy_eV_per_atom": -0.8, "structure_is_from": "the Materials Project"}], "energy_above_that_mixture_meV_per_atom": 105}, "structure": {"cell": {"a": 10.38, "b": 8.999, "c": 5.805}, "sites": [["Sr", "4c", 0, 0.1311, 0.25], ["Pt", "8e", 0.2718, 0, 0], ["In", "4c", 0, 0.5093, 0.25], ["In", "8g", 0.1719, 0.7721, 0.25]], "relaxed_in": "r²SCAN", "before_relaxation": {"source": "a guess, made by putting other elements into a known structure and scaling its cell", "space_group": "Cmcm", "cell": {"a": 11.101, "b": 8.856, "c": 5.835}, "sites": [["Sr", "4c", 0, 0.1487, 0.25], ["Pt", "8e", 0.2901, 0, 0], ["In", "4c", 0, 0.5475, 0.25], ["In", "8g", 0.1877, 0.7784, 0.25]]}}, "notes_on_the_results": {"notes": ["DFT reaches this structure both by itself and after a learned potential has taken the relaxation's first steps. No distortion of lower symmetry was looked for, except any that an order of spins or orbitals brings, so the crystal may be unstable against one.", "No lower state came from starting with parallel spins."]}, "run_times": {"relaxation_and_ground_state": ["The learned potential PET-MAD, first guess at the structure, which DFT may not use (12 atoms): 22 s on 4 vCPUs (AMD EPYC).", "Our DFT code, r²SCAN single point, 5 runs (12 atoms): from 13 s (120 k-points, light settings) to 23 s (120 k-points, spin-polarised, light settings) on 4 vCPUs (AMD EPYC), summing to 96 s.", "Our DFT code, r²SCAN single point (12 atoms, 336 k-points): 11 s on 16 vCPUs (AMD EPYC).", "Our DFT code, r²SCAN relaxation (12 atoms, 180 k-points, 5 steps): 12 s on 16 vCPUs (AMD EPYC).", "Our DFT code, r²SCAN relaxation, 2 runs (12 atoms, 54 k-points): 14 s (2 steps) and 22 s (5 steps) on 4 vCPUs (AMD EPYC).", "Our DFT code, r²SCAN single point with band energies (12 atoms, 180 k-points, bands at 154 k-points): 13 s on 16 vCPUs (AMD EPYC).", "Our DFT code, r²SCAN single point with density of states (12 atoms, 105 k-points, 840-point k-mesh for the density of states): 15 s on 16 vCPUs (AMD EPYC).", "Our DFT code, r²SCAN+SOC single point with density of states (12 atoms, 105 k-points, 840-point k-mesh for the density of states): 49 s on 16 vCPUs (AMD EPYC).", "Together these used 37 vCPU-minutes."]}}